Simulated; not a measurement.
{"formula": "CsNa3Pa4O12", "space_group": "Im-3", "property": "Bader charges", "method": {"name": "r²SCAN, with Bader's analysis of the density", "program": "our DFT code", "known_error": "In our tests on over 100 crystals, our DFT code's and VASP's mean charges of an element differed by 0.01 e in the median, and by about 0.3 e at most, in perchlorates, where our DFT code's match a calculation with all the electrons."}, "notes": ["A Bader charge is not an oxidation state: in a salt it's usually smaller, and in an alloy it also counts how the atoms share the space.", "Our own script averages the atoms' charges, and gives any maximum of the density on a bond between two like atoms of a non-metal or metalloid to those atoms.", "The values leave out spin–orbit coupling.", "The remaining notes are on the crystal's structure and ground state.", "Few compounds of Pa have been made, so a missing competing phase is likelier than usual.", "Where empty 5f levels set the gap, that in r²SCAN can be far narrower than a hybrid functional's, and we haven't tested it against measurement.", "With spin–orbit coupling a gap in r²SCAN is usually too narrow, so it needn't be nearer the real one than the gap without."], "structure": {"cell": {"a": 8.497}, "sites": [["Cs", "2a", 0, 0, 0], ["Na", "6b", 0, 0.5, 0.5], ["Pa", "8c", 0.25, 0.25, 0.25], ["O", "24g", 0, 0.2056, 0.2946]], "relaxed_in": "r²SCAN", "starting_structure": "a calculated one from the Alexandria database"}, "values": {"mean_charges_e": {"Cs": 0.8, "Na": 0.89, "Pa": 2.96, "O": -1.28}, "mean_basin_volumes_Å3": {"Cs": 25.7, "Na": 9.2, "Pa": 15.8, "O": 15.8}}, "ground_state": {"method": "r²SCAN", "program": "our DFT code", "energy_above_hull_meV_per_atom": 28, "magnetic_order": "none"}, "run_times": {"this_property": ["Our DFT code, r²SCAN single point with Bader charges (20 atoms, 5×5×5 k-mesh): 34 s on 4 vCPUs (Intel Xeon)."]}}